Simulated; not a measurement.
{"what": "the O 1s, Al 2p, In 3d and Ga 2p XPS lines at a defect", "defect": "a vacancy of O", "passivant": "2 H", "place": "0.4 Å into the amorphous Al₂O₃ from interface 2, amorphous InGa₃Zn₂O₈ over amorphous Al₂O₃", "stack": "amorphous Al₂O₃ on amorphous InGa₃Zn₂O₈", "model": "The clean cell has 270 atoms and is 11.0 × 11.0 Å in the plane. It repeats 14 Å of amorphous InGa₃Zn₂O₈ and 11 Å of amorphous Al₂O₃, with no vacuum. The periodic stack has 14 Å of amorphous InGa₃Zn₂O₈ and 11 Å of amorphous Al₂O₃, with two abrupt interfaces and no hydrogen. Both glasses were melted and quenched together, with walls to keep their cations from mixing, on the learned potential NEP89, and then annealed on the learned potential PET-MAD, while a restraint kept the layers from polarising along the normal. This one was chosen from 8 that r²SCAN relaxed, by their energies, gaps, built-in fields and odd coordinations. It was quenched as InGaZnO₄, and Ga then replaced half of the In, evenly in depth and on the sites with fewer neighbours. r²SCAN aged it by keeping whichever of 1022 local disturbances lowered it, and relaxed its atoms and its period at a fixed area. The glass rearranged on that replacement, with atoms moving by up to 2.2 Å, so a site may have other neighbours than in the InGaZnO₄ stack. It is one model of many possible local structures.", "method": "XPS binding energies by ΔSCF in VASP 6.6.1, with plane waves to 420 eV and PAW potentials, in the screened hybrid HSE06, the meta-GGA r²SCAN and the GGA PBEsol, each self-consistent. A binding energy is the total energy with one core electron taken from one atom, less the ground state's, with the atoms held. The valence electrons relax about the hole. The hole is spherical and has no spin, and the other core electrons are frozen, so there are no multiplets, spin–orbit splittings, satellites or widths. The structures were relaxed beforehand in our DFT code's HSE06. The runs have the one k-point (¼, ¼, ¼). The electron leaves the cell, and the hole's periodic images are removed by this study's own solution of Komsa and Pasquarello's model, with the layers' calculated optical permittivities. That leaves a lone hole at its nearest interface, with the thick layer on each side going on for ever, and with any layer of under 8.5 Å between them as it is. No layer has free carriers. The defect has the lowest form that a search found near its site, from starts that were built by rule or proposed by learned potentials. It's named as it was built, and its bonds show what it became. Only a few of the added and near atoms have a hole. Most near ones were picked for a bond to an added atom or for the largest change of their potential in our DFT code, so they aren't typical. Each charge has the spin that a search for lower electronic states found in our DFT code, and keeps it with the hole. Of the charges that stayed at the defect, those given are up to three that HSE06 has lowest as the Fermi level crosses the upper half of the gap of amorphous InGa₃Zn₂O₈, with the one at its top, and the neutral one of a bare O vacancy. None under −4 was tried, and those over +4 only for some impurities and added protons. The defect's own images are removed by that model too, with static permittivities, and its cell is lined up with the clean stack at the far atoms. The PAW files are Al_GW, Ga_d, H, In_d, O and Zn. VASP's warning from BRMIX comes once, as a charged cell's run starts from neutral atoms' densities, and is harmless there. Where mixing didn't settle, a run went on by direct minimisation, and any error from FEXCP is that first try's.", "known_errors": "Against measurements, this study's HSE06 values (r²SCAN's at metals) were off on average by 0.32 eV (28.4%) in 55 shifts of atoms at interfaces or defects (with the right sign in 50 of the 51 of 0.3 eV or more), 0.33 eV (12.1%) in 16 shifts between layers (with the right sign in 16 of the 16 of 0.3 eV or more) and 0.42 eV (42% of a typical shift of 1 eV) in 38 lines counted from another element's or from a metal's Fermi level. Our marks are 25% with nine right signs in ten for each of the first two groups, and 0.5 eV for the third. By those, the first misses. Without GeO₂'s values, whose miss led us to change Ge's PAW file, the first group was 0.29 eV (26.6%) off, and the first misses. 49 more measured values have no calculated one. A measured peak's assignment to a bonding is itself often inferred, and some were measured on another shell, as Ga's and Ge's 3d. Of the shifts in the first two groups, O's 12 were 0.50 eV (32.1%) off; In's 2 were 0.20 eV (41%) off, too small; Ga's 6 were 0.39 eV (55%) off, too small. As a test of the frozen core, HSE06's shifts between gas molecules were set against all-electron ΔSCF in PySCF: O 1s was, on average over 15 shifts, 0.02 eV (1%) off; Al 2p was, on average over 2 shifts, 0.15 eV (12%) off; In 3d was, in one shift, within 0.01 eV (1%); Ga 2p was, on average over 2 shifts, 0.08 eV (5%) too large. In r²SCAN, a cell of twice the area moved six shifts in three clean stacks by up to 0.04 eV (4% of a shift of 1 eV), and a 4 × 4 mesh of k-points by up to 0.01. A shift between two layers includes this model's interface dipole. Its error can only be judged from the band offsets, which have the functional's own error too. Over this study's defects the size checks average 0.02, 0.03 and 0.07 eV at charges 0, ±1 and ±2 (about 9, 3 and 6% of the initial-state changes), though far-reaching forms have none. At ±3 and ±4, where few have one, the correction for the defect's images averages 0.4 eV (25%). No higher charge has one, so those are the least sure. ", "notes": ["With the defect in charge +4, the passivant has left the vacancy's neighbours, and bonds only to O197 and O93; 24 bonds beyond the defect's own atoms have formed or broken, so the changes include a rearrangement of the stack. ", "With the defect in charge +2, 9 bonds beyond the defect's own atoms have formed or broken, so the changes include a rearrangement of the stack."], "conventions": "A shift is positive where the binding energy is higher, and counts from a layer's mean line in the clean stack: O 1s, In 3d and Ga 2p from that of the amorphous InGa₃Zn₂O₈ and O 1s and Al 2p from that of the amorphous Al₂O₃. A mean line is that of the layer's regular inner atoms, with their mean initial state and the mean screening of up to three of them. A shift's initial-state part is that of the core's Kohn–Sham level in the ground state, and its final-state part is the rest, which comes from how the hole is screened. Where both layers have an element, each atom's shift counts from the layer in which it lies. No shift between the two layers is given, since this model's interface dipole is probably far from a real stack's. Each binding energy is calculated as a difference from the same line in a gas, and put on an absolute scale by the measured O 1s at 539.9 eV in H₂O (as given in Huang, J. Chem. Theory Comput., 20, 7990, 2024) and Al 2p at 79.33 eV in Al(C₅H₇O₂)₃ (as given in Schaaf, Lawrence Berkeley Laboratory preprint LBL-4176, 1975, on an old scale that is probably about 0.2 eV low). A shift uses no measured value. The valence edge of amorphous InGa₃Zn₂O₈ is its bulk's, at the layer's middle in the clean stack, in each functional's own bands, and a crystal's includes spin–orbit coupling. Its distance from this cell's last filled level is our DFT code's, with r²SCAN's for PBEsol. A measurement from the Fermi level is higher by that level's height over the edge. An IAO charge is an atom's charge in our DFT code's intrinsic atomic orbitals, in HSE06, without the hole. Atoms keep their numbers in the clean stack. A depth counts from the plane that divides two layers, which an interface's own atoms can lie on either side of. Interface 1 is amorphous InGa₃Zn₂O₈ under amorphous Al₂O₃. Interface 2 is amorphous InGa₃Zn₂O₈ over amorphous Al₂O₃. Added atoms follow the last. A change is an atom's binding energy with the defect, less its own in the clean stack. Places in Å count from the defect's centre, with z across the layers. In the model of the images the defect is three Gaussian charges of either sign, at that centre and 4 Å above and below it, which add up to its own and are fitted to the far atoms' levels.", "mean_lines_of_the_clean_stack": [{"line": "In 3d", "layer": "amorphous InGa₃Zn₂O₈", "inner_atoms": 6, "of_which_a_hole_counts_in_the_mean": 3, "shift_eV": "the zero", "In 3d binding energy from the valence edge of amorphous InGa₃Zn₂O₈, less that of gaseous InCl₃ from the vacuum, eV": {"HSE06": -11.11, "r²SCAN": -10.33, "PBEsol": -10.08}, "standard_deviation_of_their_initial_state_shifts_in_PBEsol_eV": 0.2, "slope_of_the_layer's_initial_state_shifts_along_z_in_PBEsol_eV_per_nm": 0.11, "part of the line that is screening by the other layers, in the continuum model, eV": 0.02}, {"line": "Ga 2p", "layer": "amorphous InGa₃Zn₂O₈", "inner_atoms": 18, "of_which_a_hole_counts_in_the_mean": 3, "shift_eV": "the zero", "Ga 2p binding energy from the valence edge of amorphous InGa₃Zn₂O₈, less that of gaseous GaCl₃ from the vacuum, eV": {"HSE06": -11.05, "r²SCAN": -10.27, "PBEsol": -10.0}, "standard_deviation_of_their_initial_state_shifts_in_PBEsol_eV": 0.25, "slope_of_the_layer's_initial_state_shifts_along_z_in_PBEsol_eV_per_nm": 0.11, "part of the line that is screening by the other layers, in the continuum model, eV": 0.03}, {"line": "O 1s", "layer": "amorphous InGa₃Zn₂O₈", "inner_atoms": 45, "of_which_a_hole_counts_in_the_mean": 3, "shift_eV": "the zero", "O 1s binding energy from the valence edge of amorphous InGa₃Zn₂O₈, eV": {"HSE06": 528.02, "r²SCAN": 528.86, "PBEsol": 529.22}, "standard_deviation_of_their_initial_state_shifts_in_PBEsol_eV": 0.39, "slope_of_the_layer's_initial_state_shifts_along_z_in_PBEsol_eV_per_nm": 0.11, "part of the line that is screening by the other layers, in the continuum model, eV": 0.03}, {"line": "Al 2p", "layer": "amorphous Al₂O₃", "inner_atoms": 24, "of_which_a_hole_counts_in_the_mean": 3, "shift_eV": "the zero", "Al 2p binding energy on a scale that puts the mean O 1s line of the amorphous Al₂O₃ at 531 eV, eV": {"HSE06": 74.55, "r²SCAN": 74.48, "PBEsol": 74.4}, "standard_deviation_of_their_initial_state_shifts_in_PBEsol_eV": 0.3, "slope_of_the_layer's_initial_state_shifts_along_z_in_PBEsol_eV_per_nm": -0.11, "part of the line that is screening by the other layers, in the continuum model, eV": -0.05}, {"line": "O 1s", "layer": "amorphous Al₂O₃", "inner_atoms": 39, "of_which_a_hole_counts_in_the_mean": 3, "shift_eV": "the zero", "standard_deviation_of_their_initial_state_shifts_in_PBEsol_eV": 0.45, "slope_of_the_layer's_initial_state_shifts_along_z_in_PBEsol_eV_per_nm": -0.11, "part of the line that is screening by the other layers, in the continuum model, eV": -0.04}], "the_same_atoms_in_the_clean_stack": [{"atom": "O197", "place": "2.3 Å into the amorphous Al₂O₃ from interface 2", "bonds_angstrom": {"Al148": 1.81, "Al152": 1.852, "Al142": 1.886}, "bond_angles_degrees": [112, 119, 128], "iao_charge": -0.88, "O 1s shift, eV": {"HSE06": 0.02, "r²SCAN": 0.02, "PBEsol": 0.02}, "parts_of_PBEsol's_shift_eV": {"initial_state": 0.19, "final_state": -0.17}}, {"atom": "Al177", "place": "1.8 Å into the amorphous Al₂O₃ from interface 2", "bonds_angstrom": {"O222": 1.724, "O214": 1.776, "O194": 1.777, "O267": 1.792}, "iao_charge": 1.36, "Al 2p shift, eV": {"HSE06": -0.21, "r²SCAN": -0.23, "PBEsol": -0.18}, "parts_of_PBEsol's_shift_eV": {"initial_state": -0.18, "final_state": 0.0}}, {"atom": "In26", "place": "1.2 Å into the amorphous InGa₃Zn₂O₈ from interface 2", "bonds_angstrom": {"O69": 2.131, "O93": 2.148, "O80": 2.165, "O198": 2.172, "O76": 2.234, "O214": 2.296}, "iao_charge": 1.22, "In 3d shift, eV": {"HSE06": -0.17, "r²SCAN": -0.13, "PBEsol": -0.13}, "parts_of_PBEsol's_shift_eV": {"initial_state": -0.24, "final_state": 0.11}}, {"atom": "Ga28", "place": "0.9 Å into the amorphous InGa₃Zn₂O₈ from interface 2", "bonds_angstrom": {"O114": 1.875, "O76": 1.922, "O94": 1.99, "O77": 1.993, "O214": 2.033}, "iao_charge": 1.09, "Ga 2p shift, eV": {"HSE06": 0.42, "r²SCAN": 0.41, "PBEsol": 0.41}, "parts_of_PBEsol's_shift_eV": {"initial_state": 0.31, "final_state": 0.1}}], "with_the_defect": [{"net_spin_moment_mu_B": 0, "place": "0.4 Å into the amorphous Al₂O₃ from interface 2", "new_bonds_angstrom": {"Ga5–O93": 2.13, "Ga9–O96": 2.16, "In26–O87": 2.23, "Ga34–O231": 2.18, "Zn46–O136": 2.14, "O66–Al142": 2.16, "O69–Al148": 1.78, "O73–Al151": 1.91, "O82–Al176": 2.12, "O93–H272": 0.97, "O97–Al187": 1.92, "O123–Al148": 1.81, "O125–Al142": 1.8, "Al152–O207": 2.02, "Al165–O269": 1.98, "Al177–O236": 1.83, "O197–H271": 1.0}, "broken_bonds_angstrom": {"Ga6–O258": 2.64, "In26–O93": 3.63, "In27–O69": 3.2, "Zn46–O77": 2.52, "O80–Al148": 2.82, "O82–Al149": 2.61, "O94–Al148": 3.78, "O99–Al152": 3.71, "O123–Al142": 2.96, "O125–Al151": 2.82, "Al142–O197": 3.39, "Al155–O252": 2.7, "Al161–O255": 2.73, "Al162–O269": 2.47, "Al180–O230": 2.55, "Al187–O249": 2.76}, "atoms_with_a_hole": [{"atom": "O197", "which": "bonded to the added H", "place": "1.9 Å into the amorphous Al₂O₃ from interface 2", "bonds_angstrom": {"H271": 0.997, "Al148": 1.784, "Al152": 1.864}, "bond_angles_degrees": [108, 112, 139], "iao_charge": -0.79, "O 1s shift, eV": {"HSE06": 2.65, "r²SCAN": 2.58, "PBEsol": 2.39}, "parts_of_PBEsol's_shift_eV": {"initial_state": 2.09, "final_state": 0.3}, "change_eV": {"HSE06": 2.63, "r²SCAN": 2.56, "PBEsol": 2.37}, "parts_of_PBEsol's_change_eV": {"initial_state": 1.9, "final_state": 0.47}}, {"atom": "Al177", "which": "2.7 Å from the defect's centre", "place": "2.7 Å into the amorphous Al₂O₃ from interface 2", "bonds_angstrom": {"O222": 1.735, "O194": 1.792, "O267": 1.793, "O236": 1.83}, "iao_charge": 1.37, "Al 2p shift, eV": {"HSE06": 1.68, "r²SCAN": 1.62, "PBEsol": 1.56}, "parts_of_PBEsol's_shift_eV": {"initial_state": 1.54, "final_state": 0.02}, "change_eV": {"HSE06": 1.89, "r²SCAN": 1.85, "PBEsol": 1.74}, "parts_of_PBEsol's_change_eV": {"initial_state": 1.72, "final_state": 0.02}}, {"atom": "In26", "which": "2.8 Å from the defect's centre", "place": "1.6 Å into the amorphous InGa₃Zn₂O₈ from interface 2", "bonds_angstrom": {"O80": 2.0, "O198": 2.086, "O76": 2.158, "O69": 2.179, "O87": 2.226}, "iao_charge": 1.26, "In 3d shift, eV": {"HSE06": 1.34, "r²SCAN": 1.26, "PBEsol": 1.18}, "parts_of_PBEsol's_shift_eV": {"initial_state": 1.18, "final_state": 0.0}, "change_eV": {"HSE06": 1.51, "r²SCAN": 1.4, "PBEsol": 1.3}, "parts_of_PBEsol's_change_eV": {"initial_state": 1.43, "final_state": -0.13}}, {"atom": "Ga28", "which": "2.3 Å from the defect's centre", "place": "1.1 Å into the amorphous InGa₃Zn₂O₈ from interface 2", "bonds_angstrom": {"O77": 1.847, "O94": 1.853, "O114": 1.86, "O76": 1.929}, "iao_charge": 1.12, "Ga 2p shift, eV": {"HSE06": 1.32, "r²SCAN": 1.29, "PBEsol": 1.24}, "parts_of_PBEsol's_shift_eV": {"initial_state": 1.22, "final_state": 0.02}, "change_eV": {"HSE06": 0.9, "r²SCAN": 0.88, "PBEsol": 0.83}, "parts_of_PBEsol's_change_eV": {"initial_state": 0.91, "final_state": -0.08}}], "near_atoms_angstrom": {"H271": [1.5, 1.26, -0.68], "Ga28": [-0.63, 1.62, 1.53], "O94": [0.95, 2.11, 0.69], "O69": [1.55, -1.87, -0.14], "O197": [1.79, 0.77, -1.5], "H272": [-1.94, -1.4, 0.66], "O76": [-0.14, 0.05, 2.53], "O194": [-2.33, -0.6, -0.9], "Al177": [-1.35, -0.1, -2.32], "In26": [1.42, -1.34, 1.97], "Al148": [2.56, -0.79, -1.12], "O267": [-0.57, 1.51, -2.41], "O93": [-2.12, -1.98, 1.42], "Al181": [-3.37, 0.63, -0.03], "Al152": [1.11, 1.68, -2.98], "Zn48": [-1.85, -1.21, 3.34], "Al155": [1.34, 3.87, 0.35], "Al160": [-3.37, -1.94, -1.65], "Ga9": [-1.96, -3.82, 0.75], "O135": [-4.47, -0.43, 0.83], "O89": [-3.59, -3.11, -0.39], "Ga5": [-4.23, -2.27, 1.48]}, "PBEsol's initial-state changes of the near atoms' lines, with no hole, eV": {"Ga28 2p": 0.91, "O94 1s": 0.74, "O69 1s": 1.62, "O197 1s": 1.9, "O76 1s": 1.52, "O194 1s": 1.61, "Al177 2p": 1.72, "In26 3d": 1.43, "Al148 2p": 0.75, "O267 1s": 1.36, "O93 1s": 2.21, "Al181 2p": 1.33, "Zn48 2p": 0.9, "Al155 2p": 0.08, "Al160 2p": 1.36, "Ga9 2p": 0.92, "O135 1s": 1.27, "O89 1s": 0.29, "Ga5 2p": 0.7}}, {"net_spin_moment_mu_B": 0, "Fermi levels at which our DFT code's HSE06 has it lowest of the charges that stayed at the defect, in eV over the valence edge of amorphous InGa₃Zn₂O₈ where that layer comes nearest, in a gap of 2.86 eV": [2.4, 2.86], "place": "0.1 Å into the amorphous Al₂O₃ from interface 2", "new_bonds_angstrom": {"In26–O87": 2.4, "Ga28–H271": 1.95, "Zn42–O80": 2.26, "O69–Al148": 1.78, "O82–Al176": 1.99, "O93–H272": 0.97, "O123–Al148": 1.84, "O125–Al142": 2.27, "Al170–O222": 2.05, "Al177–H271": 1.64}, "broken_bonds_angstrom": {"In23–O227": 2.79, "In27–O69": 2.91, "O80–Al148": 3.32, "O82–Al149": 2.69, "O94–Al148": 3.58, "Al155–O252": 2.97, "Al165–O222": 2.86}, "atoms_with_a_hole": [{"atom": "O197", "which": "3.6 Å from the defect's centre", "place": "2.5 Å into the amorphous Al₂O₃ from interface 2", "bonds_angstrom": {"Al148": 1.79, "Al152": 1.843, "Al142": 1.97}, "bond_angles_degrees": [92, 110, 156], "iao_charge": -0.89, "O 1s shift, eV": {"HSE06": 0.47, "r²SCAN": 0.45, "PBEsol": 0.41}, "parts_of_PBEsol's_shift_eV": {"initial_state": 0.64, "final_state": -0.23}, "change_eV": {"HSE06": 0.45, "r²SCAN": 0.43, "PBEsol": 0.39}, "parts_of_PBEsol's_change_eV": {"initial_state": 0.45, "final_state": -0.06}}, {"atom": "Al177", "which": "bonded to the added H", "place": "1.8 Å into the amorphous Al₂O₃ from interface 2", "bonds_angstrom": {"H271": 1.639, "O222": 1.723, "O267": 1.75, "O194": 1.778}, "iao_charge": 1.24, "Al 2p shift, eV": {"HSE06": 0.55, "r²SCAN": 0.49, "PBEsol": 0.49}, "parts_of_PBEsol's_shift_eV": {"initial_state": 0.74, "final_state": -0.25}, "change_eV": {"HSE06": 0.76, "r²SCAN": 0.72, "PBEsol": 0.67}, "parts_of_PBEsol's_change_eV": {"initial_state": 0.92, "final_state": -0.25}}, {"atom": "In26", "which": "2.5 Å from the defect's centre", "place": "1.5 Å into the amorphous InGa₃Zn₂O₈ from interface 2", "bonds_angstrom": {"O80": 2.053, "O198": 2.081, "O69": 2.144, "O76": 2.153, "O87": 2.395, "O93": 2.491}, "iao_charge": 1.21, "In 3d shift, eV": {"HSE06": 0.62, "r²SCAN": 0.63, "PBEsol": 0.58}, "parts_of_PBEsol's_shift_eV": {"initial_state": 0.51, "final_state": 0.07}, "change_eV": {"HSE06": 0.79, "r²SCAN": 0.76, "PBEsol": 0.71}, "parts_of_PBEsol's_change_eV": {"initial_state": 0.76, "final_state": -0.05}}, {"atom": "Ga28", "which": "bonded to the added H", "place": "1.0 Å into the amorphous InGa₃Zn₂O₈ from interface 2", "bonds_angstrom": {"O94": 1.855, "O114": 1.868, "O76": 1.905, "O77": 1.916, "H271": 1.949}, "iao_charge": 1.05, "Ga 2p shift, eV": {"HSE06": 0.57, "r²SCAN": 0.57, "PBEsol": 0.55}, "parts_of_PBEsol's_shift_eV": {"initial_state": 0.57, "final_state": -0.02}, "change_eV": {"HSE06": 0.15, "r²SCAN": 0.15, "PBEsol": 0.14}, "parts_of_PBEsol's_change_eV": {"initial_state": 0.26, "final_state": -0.12}}], "near_atoms_angstrom": {"H271": [0.21, 0.54, -0.18], "H272": [-0.89, -0.98, 0.45], "Al177": [-0.3, 0.27, -1.72], "O93": [-0.67, -1.69, 1.07], "Ga28": [-0.22, 1.91, 1.14], "O194": [-1.94, -0.23, -1.27], "O76": [0.23, 0.53, 2.36], "In26": [1.63, -0.94, 1.65], "O69": [2.23, -1.29, -0.38], "O222": [0.66, -1.03, -2.33], "O114": [-1.88, 2.11, 0.31], "O94": [1.42, 2.5, 0.49], "Al181": [-2.98, 0.88, -0.26], "O267": [-0.43, 1.78, -2.58], "Al148": [2.92, -0.09, -1.49], "Zn48": [-1.3, -0.87, 2.97], "O197": [2.32, 1.35, -2.37], "O97": [-0.34, -3.29, -1.45], "Ga9": [-1.31, -3.5, 0.15], "Al160": [-2.96, -1.58, -1.89], "O89": [-2.95, -2.74, -0.5]}, "PBEsol's initial-state changes of the near atoms' lines, with no hole, eV": {"Al177 2p": 0.92, "O93 1s": 1.73, "Ga28 2p": 0.26, "O194 1s": 1.04, "O76 1s": 0.74, "In26 3d": 0.76, "O69 1s": 0.77, "O222 1s": 0.97, "O114 1s": 0.65, "O94 1s": -0.05, "Al181 2p": 0.68, "O267 1s": 0.86, "Al148 2p": 0.23, "Zn48 2p": 0.76, "O197 1s": 0.45, "O97 1s": 0.55, "Ga9 2p": 0.64, "Al160 2p": 0.6, "O89 1s": 0.52}}], "agreement_of_the_functionals_on_the_changes": {"margin": 0.1, "all methods": {"on_each_atom's_sign": {"agree": 8, "disagree": 0}, "on_each_pair's_order": {"agree": 27, "disagree": 0, "too_close_to_tell": 1}}, "r²SCAN against HSE06": {"on_each_atom's_sign": {"agree": 8, "disagree": 0}, "on_each_pair's_order": {"agree": 27, "disagree": 0, "too_close_to_tell": 1}, "mean_difference": -0.0412, "mean_absolute_difference_as_percent_of_the_mean_size": 3.6, "mean_absolute_difference_in_changes_between_atoms_as_percent_of_their_mean_size": 4.0}, "PBEsol against HSE06": {"on_each_atom's_sign": {"agree": 8, "disagree": 0}, "on_each_pair's_order": {"agree": 27, "disagree": 0, "too_close_to_tell": 1}, "mean_difference": -0.116, "mean_absolute_difference_as_percent_of_the_mean_size": 10.2, "mean_absolute_difference_in_changes_between_atoms_as_percent_of_their_mean_size": 10.2}}, "median minutes for one hole on 32 CPUs, with each functional starting from the last one's orbitals": {"PBEsol": 7.2, "r²SCAN": 4.8, "HSE06": 61.1}, "run_times": ["single points of the ground state in VASP, in PBEsol, then r²SCAN, then HSE06, 3 runs (270 to 271 atoms): 5,661 to 7,785 s each on 32 vCPUs (AMD EPYC, Intel Xeon).", "single points with a core hole in VASP, in PBEsol, then r²SCAN, then HSE06, 27 runs (270 to 271 atoms): 3,091 to 6,833 s each on 32 vCPUs (AMD EPYC, Intel Xeon)."]}